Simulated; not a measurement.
{"formula": "RbAuBr6", "space_group": "P-1", "property": "electric field gradients and quadrupole couplings", "method": {"name": "r²SCAN+rVV10", "program": "dft", "known_error": "These runs use's own PAW data, which differ from the ground state's."}, "notes": ["The gradients are for atoms at rest. Vzz is the tensor's principal value of largest size. A coupling is the size of eQVzz/h, for the isotope's tabulated quadrupole moment Q (Stone, IAEA, INDC(NDS)-0833, 2021). A site's number counts its element's sites in the structure's order.", "Spin–orbit coupling is left out, which can move the gradients at and beside Au. In our tests it moved some heavy elements' by next to nothing, and Bi's in Bi₂Se₃ by over half.", "The remaining notes are on the crystal's structure and ground state.", "In our tests on compounds of Rh, Ir, Pd, Pt or Au with oxygen or a halogen, the gap in r²SCAN+rVV10 was typically 30 to 50% narrower than HSE06's, which may itself be too wide."], "caution": "Some of these results are doubtful; see the notes after them.", "structure": {"cell": {"a": 5.228, "b": 7.036, "c": 7.678, "alpha": 99.34, "beta": 94.42, "gamma": 107.73}, "sites": [["Rb", "1a", 0, 0, 0], ["Au", "1f", 0.5, 0, 0.5], ["Br", "2i", 0.2057, 0.5699, 0.1041], ["Br", "2i", 0.2793, 0.2366, 0.6384], ["Br", "2i", 0.3891, 0.7965, 0.7301]], "relaxed_in": "r²SCAN+rVV10", "starting_structure": "a guess, made by putting other elements into another crystal's structure, and relaxing or resizing it with learned potentials"}, "values": {"sites": {"Rb": {"Vzz_1e21_V_per_m2": 2.63, "asymmetry": 0.5, "isotope": "87Rb", "quadrupole_coupling_size_MHz": 8.5, "highest_NQR_line_MHz": 4.42}, "Au": {"Vzz_1e21_V_per_m2": -5.76, "asymmetry": 0.97, "isotope": "197Au", "quadrupole_coupling_size_MHz": 76.1, "highest_NQR_line_MHz": 43.6}, "Br1": {"Vzz_1e21_V_per_m2": 93.1, "asymmetry": 0.05, "isotope": "79Br", "quadrupole_coupling_size_MHz": 695, "highest_NQR_line_MHz": 348}, "Br2": {"Vzz_1e21_V_per_m2": 53.7, "asymmetry": 0.5, "isotope": "79Br", "quadrupole_coupling_size_MHz": 401, "highest_NQR_line_MHz": 209}, "Br3": {"Vzz_1e21_V_per_m2": 59.4, "asymmetry": 0.12, "isotope": "79Br", "quadrupole_coupling_size_MHz": 443, "highest_NQR_line_MHz": 222}}}, "ground_state": {"method": "r²SCAN+rVV10", "program": "dft", "energy_above_hull_meV_per_atom": 7, "magnetic_order": "none"}, "notes_on_the_results": {"notes": ["By Löwdin's projections in the DFT code, Au's d orbitals hold 9.36 electrons, and dxy + dx²−y² − (dxz + dyz)/2 − dz² is +0.25, with z along the axis of Vzz. These counts move charge from anions to cations, so they compare only between sites with like neighbours, and to about 0.03 electron. A positive imbalance makes Vzz more positive, but uneven p orbitals, which aren't counted, often outweigh it.", "The gradient at Au is less sure than the known error says. Those of linear gold(I) were 11 to 38% too small, and those of square-planar gold(III) up to 1.9 mm/s off, most of all where the measured one is near zero.", "Where the asymmetry is near 1, Vzz's sign and axis say little."]}, "run_times": {"this_property": ["r²SCAN+rVV10 single point with electric field gradients (8 atoms, 160 k-points): 37 s on 4 vCPUs (Intel Xeon).", "r²SCAN+rVV10 single point (8 atoms, 160 k-points): 19 s on 16 vCPUs (Intel Xeon).", "Together these used 7.5 vCPU-minutes."]}}